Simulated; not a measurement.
{"formula": "MnTe", "space_group": "F-43m", "property": "electronic permittivity and Born charges", "method": {"name": "HSE06 perturbation theory, with the ions held, on the structure from r²SCAN+rVV10, in its magnetic order and averaged over that order's domains", "program": "dft", "known_error": "In our tests of HSE06 on 15 magnetic insulators, beside four in which it gave no value or didn't finish, the electronic permittivity was typically 6% from the measured one, and no crystal's mean error was much over 10%, except in two compounds of Eu, whose values were 20 and 51% too high."}, "notes": ["The indices and the reflectance, at normal incidence, hold well below the gap and above the vibrations, and the polarisability is by Clausius and Mossotti's relation.", "The structure's stability wasn't tested in HSE06.", "The values leave out spin–orbit coupling.", "The remaining notes are on the crystal's structure and ground state.", "Without a U, the gap in r²SCAN+rVV10 of a compound with moments on an open d shell can be several times too narrow.", "With spin–orbit coupling a gap in r²SCAN+rVV10 is usually too narrow, so it needn't be nearer the real one than the gap without.", "r²SCAN+rVV10 can choose the wrong magnetic order, or give one to a crystal that really has none."], "caution": "Some of these results are doubtful; see the notes after them.", "structure": {"cell": {"a": 6.272}, "sites": [["Mn", "4a", 0, 0, 0], ["Te", "4c", 0.25, 0.25, 0.25]], "relaxed_in": "r²SCAN+rVV10", "starting_structure": "a calculated one from the Open Quantum Materials Database"}, "values": {"electronic_permittivity": 6.1, "refractive_index": 2.47, "principal_refractive_indices": [2.469, 2.469, 2.469], "birefringence": 0.0, "reflectance_below_the_gap": 0.179, "electronic_polarisability_Å3_per_formula_unit": 9.27, "electronic_permittivity_tensor": [[6.1, 0, 0], [0, 6.1, 0], [0, 0, 6.1]], "born_charges_e": [{"site": "Mn", "mean": 1.84}, {"site": "Te", "mean": -1.84}]}, "measured": ["Measured on MnTe (hexagonal, P63/mmc): electronic permittivity 11.5 (single crystal, 300 K, unpolarised light, Kramers-Kronig of IR reflectance).", "Measured on MnTe (P63/mmc): refractive index 3.26 (at 589 nm)."], "ground_state": {"method": "r²SCAN+rVV10", "program": "dft", "energy_above_hull_meV_per_atom": 29, "magnetic_order": "antiferromagnetic"}, "notes_on_the_results": {"notes": ["Those differ slightly, which adds to the error of any difference between the runs, and can by itself fail a check.", "The field's first k-mesh was too coarse, so HSE06's response is from a finer one.", "The remaining notes are on the crystal's structure and ground state.", "The crystal lies 29 meV per atom above another structure of this formula, one from our own calculations in space group P4/nmm.", "Another structure of this formula, a measured one (COD 1537607) in space group P6_3/mmc, lies 17 meV per atom below the crystal.", "In its magnetic order, a distortion strains the crystal by up to 0.4%, which is averaged out in the structure that is given."]}, "run_times": {"this_property": ["HSE06 single point (8 atoms, 16 k-points, spin-polarised): 19 s on 16 vCPUs (Intel Xeon).", "HSE06 DFPT permittivity and Born charges with their ground state (8 atoms, 16 k-points, spin-polarised): 13 min on 16 vCPUs (Intel Xeon).", "PBEsol+U single point, 2 runs (8 atoms, spin-polarised): 8 s (36 k-points) and 23 s (147 k-points) on 4 vCPUs.", "PBEsol+U single point with band energies, 2 runs (8 atoms, 147 k-points, spin-polarised): 26 s (bands at 3 k-points) and 51 s (bands at 39 k-points) on 4 vCPUs (Intel Xeon).", "PBEsol+U DFPT permittivity and Born charges with their ground state (8 atoms, 16 k-points, spin-polarised): 2.4 min on 4 vCPUs (Intel Xeon).", "PBEsol+U DFPT permittivity and Born charges with their ground state (8 atoms, 75 k-points, further k-points of its own for the field's response, spin-polarised): 28 s on 16 vCPUs (Intel Xeon).", "HSE06 DFPT permittivity and Born charges with their ground state (8 atoms, 75 k-points, further k-points of its own for the field's response, spin-polarised): 6.0 min on 32 vCPUs (Intel Xeon).", "Together these used 7.2 vCPU-hours."]}}